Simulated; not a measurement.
{"formula": "SrMg2FeH8", "space_group": "P-3m1", "property": "electric field gradients and quadrupole couplings", "method": {"name": "r²SCAN", "program": "dft", "known_error": "In our tests on 74 crystals, 83 quadrupole couplings of various elements lay typically 10% from the measured ones, and within 25% four times in five, though small ones can be far off."}, "notes": ["The gradients are for atoms at rest. Vzz is the tensor's principal value of largest size. A coupling is the size of eQVzz/h, for the isotope's tabulated quadrupole moment Q (Stone, IAEA, INDC(NDS)-0833, 2021). A site's number counts its element's sites in the structure's order.", "Our tests had no ²H.", "The remaining notes are on the crystal's structure and ground state.", "The gap in r²SCAN is typically 20 to 30% too narrow, by our tests."], "structure": {"cell": {"a": 4.468, "c": 6.539}, "sites": [["Sr", "1a", 0, 0, 0], ["Mg", "2d", "1/3", "2/3", 0.3791], ["Fe", "1b", 0, 0, 0.5], ["H", "2d", "1/3", "2/3", 0.0882], ["H", "6i", 0.1611, 0.8389, 0.643]], "relaxed_in": "r²SCAN", "starting_structure": "a calculated one from the Materials Project"}, "values": {"sites": {"Sr": {"Vzz_1e21_V_per_m2": -3.42, "asymmetry": 0.0, "isotope": "87Sr", "quadrupole_coupling_size_MHz": 25.3, "highest_NQR_line_MHz": 4.21}, "Mg": {"Vzz_1e21_V_per_m2": -0.41, "asymmetry": 0.0, "Vzz_axis": "along c (towards a neighbouring H)", "isotope": "25Mg", "quadrupole_coupling_size_MHz": 1.99, "highest_NQR_line_MHz": 0.596}, "Fe": {"Vzz_1e21_V_per_m2": 0.33, "asymmetry": 0.0}, "H1": {"Vzz_1e21_V_per_m2": 0.26, "asymmetry": 0.0, "isotope": "2H", "quadrupole_coupling_size_MHz": 0.018, "highest_NQR_line_MHz": 0.013}, "H2": {"Vzz_1e21_V_per_m2": 0.92, "asymmetry": 0.01, "isotope": "2H", "quadrupole_coupling_size_MHz": 0.064, "highest_NQR_line_MHz": 0.048}}}, "ground_state": {"method": "r²SCAN", "program": "dft", "energy_above_hull_meV_per_atom": 0, "magnetic_order": "none"}, "run_times": {"this_property": ["r²SCAN single point with electric field gradients (12 atoms, 450 k-points): 9 s on 4 vCPUs (AMD EPYC)."]}}